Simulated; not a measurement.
{"kind": "the pinning of a ferroelectric domain wall by a point defect", "material": "AlN", "phase": "wurtzite (P6₃mc), whose non-polar parent has flat hexagonal layers. That phase is assumed, and needn't be the stable one, nor switch in practice", "condition": "on its own relaxed lattice", "wall": "180° wall on (21-30), an IDB* with a kink every 2½ cells, whose step moves those kinks", "defect": "a vacancy of Al, with a charge of −3", "site": "at (0.333, 0.667, 0) of the non-polar parent's cell", "method": "Plane-wave PAW DFT at 0 K, with no applied field and no zero-point energy, in our DFT code, whose builds are named with the runs below. The main method is r²SCAN+rVV10, on whose forces the structures were relaxed. The periodic cell has 324 sites and two walls, and is 27 Å long. Its vectors are held at the clean cell's, midway through a step. The defect repeats every 8.2 Å along the wall, one to 123 Å², and every energy is for that area. A uniform background balances its charge, with no correction. Its images make a charged sheet, whose field can attract a wall that is more polarisable than a domain. One wall was put at 8 places, 1.0 Å apart. At each, the defect began on its own site, wherever the switching had carried that, and its diffusion wasn't searched. Deep in a domain the defect lies 8.5 Å or more from either wall. Each time DFT relaxed it, the learned potential PET-MAD then relaxed 11 shaken copies, and DFT tried the lowest other forms that it found, and those from the wall's other places, if any. A wall's stated distance leaves out any slide or lean of under a fifth of a step. At its lowest place, the host's moves and any empty site count from a clean cell whose wall lies only about there, which can shift them by 0.1 Å or more. A climbing elastic band joins each place to the next. It began on the clean wall's path, and on another too where PET-MAD found a lower one from other orders of the moving rows. Those bands passed 3 lower forms, each of which was relaxed as a further place, without shaken copies. Its band was split there, and the parts were relaxed again. So no one barrier is given for the step through the defect. The values in r²SCAN, PBEsol, LDA and HSE06 are single points on the main method's structures, stretched to each one's own lattice, which tend to agree better than separate relaxations would. Our DFT code's energies are on a shifted 2×2×1 k-mesh, at a cutoff of 540 eV (510 in HSE06). Its search for lower electronic states was on for each of those points, which were closed shells, without spin.", "numerical_checks": "For 55 cases in AlN, GaN and ZnO, a cell of 1.5 or 2 times the area, with longer columns, changed 54 bindings by 0.012 eV on average (7% of their mean size, and 0.15 eV at most, though some under 0.04 eV rose by half or more), and one by 0.22 eV, or 46% (GaN's N vacancy with a charge of +3, which took another form in the wider cell). But the barrier through the defect, less the clean wall's, fell in 46 of the 47 that have one, on average by about 100% of its mean size, and in nine enough to change its sign. For three defects in PbTiO₃, at 2.25 times the area, those two changes were 27% and 87%. For six at HfO₂'s Pbca wall, at twice the area, they were 7% and 104%, and for a charged vacancy the second changed sign. At another of HfO₂'s (010) walls three bindings fell by 8 to 38%, most for a charged vacancy that had held the wall partway through a step. So barriers, and such bindings, hold only for the cell that is named. Other walls of fluorites, and the niobates, hadn't been compared so. In 16 cases VASP's bindings on the same structures differed by 4% on average. Three times as many shaken copies changed none of 15 defects in AlN, HfO₂ and PbTiO₃ by over 1 meV, but shakes can miss a lower form altogether. Only fluorites can have had such starts, and the method says if they did. ", "series": ["The 180° wall on (21-30), an IDB* with a kink every 2½ cells, whose step moves those kinks, in AlN, on its own relaxed lattice, with a defect at (0.333, 0.667, 0) of the non-polar parent's cell, in a supercell of 324 sites, changing the defect", "The 180° wall on (21-30), an IDB* with a kink every 2½ cells, whose step moves those kinks, in AlN, with a vacancy of Al, with a charge of −3, at (0.333, 0.667, 0) of the non-polar parent's cell, changing the cell's width"], "lab_check": "No measured barrier or binding energy was found, nor any directly measured wall energy, so those are unchecked. The main method met five of six marks on walls' structure and gap, which were set beforehand. At GaN's (10-10) wall one domain's Ga layers lie 7.5 pm along c from the other's N layers, against a measured 8 ± 1 (7% less), and the wall expands by 4.7 pm, against 0 ± 4, which is the miss (1.7% of the planes' spacing; Labat et al., doi:10.1021/acsnano.5b03857). That plane is lower than (11-20), as is seen. The gap there is unchanged within 0.4%, where luminescence suggests a fall of 0.55% (arXiv:1607.04036). That met its mark only barely, so small changes of a gap shouldn't be trusted. In GaN with 31% Sc, the steps between facing columns are 2% larger for the metals, and 15% smaller for N, than those imaged in a film that its authors modelled at that share (arXiv:2312.08645).", "doubts": ["Some of these results are doubtful; see the notes after them."], "frame": "The wall lies in the xy plane, with the domain A above it and B below, and a step moves it upwards, so that B grows. From the non-polar parent, A's cations are shifted against its anions towards +x, and B's towards −x, and at a 90° wall both towards +z as well. A row is a line of atoms along x.", "meanings": "The binding energy is how far the lowest of the wall's places lies below the defect deep in the domain that it prefers. It's about zero or negative for a defect that repels the wall. The highest climb is the largest rise from any place to a later one as the wall passes, where steps beyond those calculated are taken to have the clean barrier.", "binding_energy_eV": {"r²SCAN+rVV10": 0.761, "r²SCAN": 0.704, "PBEsol": 0.75, "LDA": 0.794, "HSE06": 0.717}, "energy_deep_in_B_less_that_deep_in_A_eV": {"r²SCAN+rVV10": 0.0, "r²SCAN": 0.0, "PBEsol": 0.0, "LDA": 0.0, "HSE06": 0.0}, "clean_wall's_barrier_eV": {"r²SCAN+rVV10": 1.518, "r²SCAN": 1.519, "PBEsol": 1.397, "LDA": 1.448, "HSE06": 1.497}, "highest_climb_to_pass_the_defect_upwards_and_downwards_eV": {"r²SCAN+rVV10": [2.311, 2.279], "r²SCAN": [2.255, 2.223], "PBEsol": [2.191, 2.147], "LDA": [2.284, 2.242], "HSE06": [2.253, 2.213]}, "agreement": "The methods agree on the sign of the defect's binding energy to the wall, and span 11% of the largest value. The methods agree on the sign of the highest climb to pass the defect, in the harder direction, less the clean wall's barrier, and span 12% of the largest value.", "as_the_wall_passes": {"states": ["defect deep in A", "wall 3.4 Å below the defect", "top of band 1", "wall 2.4 Å below the defect", "top of band 2", "wall 2.1 Å below the defect", "top of band 3", "wall 1.4 Å below the defect", "top of band 4", "wall 0.3 Å below the defect", "top of band 5", "wall 0.1 Å above the defect", "top of band 6", "wall 0.7 Å above the defect", "top of band 7", "wall 1.4 Å above the defect", "top of band 8", "wall 1.7 Å above the defect", "top of band 9", "wall 2.7 Å above the defect", "top of band 10", "wall 3.7 Å above the defect", "defect deep in B"], "energies_eV": {"r²SCAN+rVV10": [0.0, -0.099, 1.335, 0.143, 0.29, -0.05, 0.685, -0.704, 0.671, -0.549, -0.452, -0.761, -0.458, -0.567, 0.693, 0.068, 0.422, 0.29, 1.551, 0.201, 1.446, -0.021, 0.0], "r²SCAN": [0.0, -0.102, 1.327, 0.148, 0.313, -0.012, 0.703, -0.682, 0.693, -0.519, -0.407, -0.704, -0.414, -0.537, 0.737, 0.107, 0.448, 0.301, 1.551, 0.207, 1.439, -0.022, 0.0], "PBEsol": [0.0, -0.081, 1.245, 0.134, 0.261, -0.073, 0.612, -0.679, 0.59, -0.546, -0.46, -0.75, -0.466, -0.563, 0.586, 0.032, 0.377, 0.263, 1.441, 0.184, 1.344, -0.013, 0.0], "LDA": [0.0, -0.083, 1.293, 0.138, 0.262, -0.096, 0.634, -0.7, 0.612, -0.567, -0.484, -0.794, -0.49, -0.583, 0.585, 0.011, 0.379, 0.27, 1.49, 0.189, 1.393, -0.014, 0.0], "HSE06": [0.0, -0.096, 1.314, 0.147, 0.307, -0.025, 0.682, -0.688, 0.666, -0.531, -0.421, -0.717, -0.428, -0.55, 0.704, 0.092, 0.439, 0.297, 1.536, 0.204, 1.425, -0.018, 0.0]}}, "in_r²SCAN+rVV10": {"clean_wall_energy_mJ_per_m2": 292, "single_domain": {"lattice_Å": {"a": 3.104, "c": 4.973}, "change_of_polarisation_as_the_wall_passes_by_Berry_phases_µC_per_cm2": 269.7}, "deep_in_A": {"a vacancy of Al": {"distances_of_the_nearest_counter_ions_from_the_empty_site_Å": [2.06, 2.11, 2.13, 2.34, 3.11]}, "furthest_move_of_a_host_atom": "N, by 0.45 Å"}, "deep_in_B": {"a vacancy of Al": {"distances_of_the_nearest_counter_ions_from_the_empty_site_Å": [2.06, 2.11, 2.13, 2.33, 3.11]}, "furthest_move_of_a_host_atom": "N, by 0.43 Å"}, "at_the_lowest_of_the_wall's_places": {"a vacancy of Al": {"distances_of_the_nearest_counter_ions_from_the_empty_site_Å": [1.98, 1.99, 2.0, 2.45, 3.03]}, "furthest_move_of_a_host_atom": "Al, by 0.60 Å"}}, "from_the_last_filled_level_to_the_first_empty_one_on_the_k-mesh_deep_in_A_deep_in_B_and_at_the_lowest_place_eV": {"about": "The charged sheet bends the bands across this cell, which can narrow these by 1 eV or more, and in a squat cell its images can widen them. So they're neither the crystal's gap nor a lone defect's level.", "r²SCAN+rVV10": [2.9, 2.89, 3.27], "HSE06": [3.66, 3.66, 4.03], "with_the_walls_and_no_defect": {"r²SCAN+rVV10": 5.4, "HSE06": 6.16}}, "structure_in_r²SCAN+rVV10": {"about": "The atoms within 3.9 Å of the defect at the lowest of the wall's places, in Å from it.", "atoms": ["N -0.284 1.932 0.343", "N -0.547 -1.215 1.483", "N -0.021 -0.579 -1.914", "Al 1.670 1.713 0.252", "N 2.452 0.070 -0.080", "Al 1.776 -0.547 -1.715", "Al -2.240 1.695 0.344", "Al -2.345 -1.136 1.320", "Al 0.030 -2.846 1.040", "N -3.030 0.049 0.039", "Al 2.496 -1.143 1.337", "Al 0.051 -0.553 3.025", "Al -0.628 -2.252 -2.063", "Al -0.626 0.622 -3.077", "Al 0.021 2.417 2.099", "Al -0.591 3.046 -1.106", "N -0.048 -3.444 -0.761", "Al -3.075 -0.555 -1.723", "N 1.964 -2.901 1.030", "N 1.921 2.371 2.037", "N 1.957 -0.541 3.058", "N -0.536 1.209 3.431", "N -0.037 2.398 -2.792"]}, "notes_on_the_results": {"doubts": ["At its lowest place the wall is partway through a step. Holding it there costs more for a larger area, so the binding depends on the defects' spacing."]}, "run_times": ["r²SCAN+rVV10 relaxation of the unit cell in our DFT code, with starts or steps proposed by the learned potential PET-MAD, and its Berry phases (4 atoms): 26 s on 8 vCPUs (AMD EPYC).", "r²SCAN+rVV10 relaxations and elastic bands of a clean wall in our DFT code, with starts or steps proposed by the learned potential PET-MAD (108 atoms): 710 s on 8 vCPUs (AMD EPYC).", "r²SCAN+rVV10 single points in our DFT code, with a search for lower electronic states (108 atoms): 142 s on 8 vCPUs (AMD EPYC).", "r²SCAN+rVV10 relaxations and elastic bands of the clean wall in the defect's cell, in our DFT code, with starts or steps proposed by the learned potential PET-MAD (324 atoms): 7,435 s on 16 vCPUs (AMD EPYC).", "r²SCAN+rVV10 relaxations of the defect with the wall at one place, in our DFT code, with starts or steps proposed by the learned potential PET-MAD, 13 runs (323 atoms): 122 to 642 s each on 16 vCPUs (AMD EPYC, AMD EPYC 9755, Intel Xeon, Intel Xeon 6975P-C).", "r²SCAN+rVV10 relaxations in our DFT code, where the defect's forms at the wall's places differed, from each other's, 2 runs (323 atoms): 14 to 3,848 s each on 16 vCPUs (Intel Xeon).", "r²SCAN+rVV10 elastic bands of one step of the wall, in our DFT code, with starts or steps proposed by the learned potential PET-MAD, 7 runs (323 atoms): 1,332 to 4,613 s each on 16 vCPUs (AMD EPYC, Intel Xeon).", "r²SCAN+rVV10 elastic band in our DFT code, repeated with more images, with starts or steps proposed by the learned potential PET-MAD, 6 runs (323 atoms): 708 to 2,260 s each on 16 vCPUs (AMD EPYC, Intel Xeon).", "r²SCAN+rVV10 single points in our DFT code, with a search for lower electronic states, 2 runs (323 to 324 atoms): 766 to 2,068 s each on 16 vCPUs (AMD EPYC).", "r²SCAN relaxation of the unit cell in our DFT code, with starts or steps proposed by the learned potential PET-MAD, and its Berry phases (4 atoms): 22 s on 8 vCPUs (AMD EPYC).", "r²SCAN single points in our DFT code, with a search for lower electronic states, 2 runs (323 to 324 atoms): 575 to 1,748 s each on 16 vCPUs (AMD EPYC, Intel Xeon).", "PBEsol relaxation of the unit cell in our DFT code, with starts or steps proposed by the learned potential PET-MAD, and its Berry phases (4 atoms): 20 s on 8 vCPUs (AMD EPYC).", "PBEsol single points in our DFT code, with a search for lower electronic states, 2 runs (323 to 324 atoms): 520 to 1,652 s each on 16 vCPUs (AMD EPYC, Intel Xeon).", "LDA relaxation of the unit cell in our DFT code, with starts or steps proposed by the learned potential PET-MAD, and its Berry phases (4 atoms): 17 s on 8 vCPUs (AMD EPYC).", "LDA single points in our DFT code, with a search for lower electronic states, 2 runs (323 to 324 atoms): 422 to 2,435 s each on 16 vCPUs (AMD EPYC, Intel Xeon).", "HSE06 relaxation of the unit cell in our DFT code, with starts or steps proposed by the learned potential PET-MAD (4 atoms): 19 s on 8 vCPUs (AMD EPYC).", "HSE06 single points in our DFT code, with a search for lower electronic states (324 atoms): 206 s on one H200.", "HSE06 single points in our DFT code, with a search for lower electronic states (323 atoms): 524 s on one H100."]}